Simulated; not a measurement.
{"material": "HfO2 with Cr on 12.5% of the cation sites and compensating vacancies on 3.12% of the O sites, stress-free", "series": ["HfO2 with 4 X on cation sites and 2 anion vacancies, in a cell of 32 formula units, stress-free: the element X changes", "Fluorite oxides with 4 Cr on cation sites and 2 anion vacancies, in a cell of 32 formula units, stress-free: the host changes", "HfO2 with 2n Cr on cation sites and n anion vacancies, in a cell of 32 formula units, stress-free: the number n changes"], "method": "Plane-wave PAW DFT in our DFT code, with static nuclei, in a neutral periodic cell of 32 formula units, Hf28Cr4O62. Structures were searched with the learned potential PET-MAD, which also proposed the steps, and relaxed on r²SCAN+rVV10's forces at the k-point (¼, ¼, ¼). Values in r²SCAN, PBEsol and LDA are each relaxed again in that functional, on its own lattice, and HSE06's are single points on the r²SCAN+rVV10 structures. Energies, gaps and charges are taken on four k-points that include Γ, after a search for lower electronic states, which also tries spin in the main method, and in the others if the gap is narrow. A gap is between the last filled and the first empty level there, a defect's included. The smooth cutoff is centred at 570 eV, or 510 eV in HSE06. The cell's edges are free and its angles held, but for the monoclinic phase's own. The polar phase's long axis is a, its polar and spacer layers alternate along b, and its polar axis is c. Space groups are those of the pure oxides. Each phase was tested for a plateau by relaxing its atoms further, towards 0.001 eV/Å, and then its cell if they moved, and any fall of over 0.5 meV per formula unit was kept. The cations are in one fixed quasi-random arrangement. The moments of Cr start high and parallel, and there is no Hubbard U. The search for lower states seldom changes that order, though opposed moments can lie lower, and by unlike amounts in different structures. VASP 6.6.1 repeated the r²SCAN+rVV10 points at (¼, ¼, ¼) and 600 eV. Coordinations are Hoppe's effective ones, with their weighted bond lengths. PET-MAD tried each compensating vacancy or guest anion on each site in turn, separately in each stress-free phase. With several such vacancies that reaches only a few of their arrangements, so a phase's lowest one may lie several to tens of meV per formula unit under the one that is given. The search for the tetragonal phase leans against forms in which Hf and Zr lose their eighth bond, and of two searches for a sevenfold phase, one that keeps it whole is preferred to one that half collapses. Two cells' levels are lined up by the mean electrostatic potential at their O atoms. There is no vibrational, surface or interface energy.", "known_errors": ["The checks against measurements give mean differences, for r²SCAN+rVV10 unless another method is named. Our marks were set beforehand. A value's is in brackets, and changes between compositions or stresses have to be within 50% of their size, with 80% going the right way.", "The polar phase's lattice constants, against measured ones of HfO2 with Ce, Y or Zr and of ZrO2: 0.6% off on 16 values (mark 1%). This met our marks.", "The HSE06 gap, against a film of Hf0.5Zr0.5O2: 6% too high on 1 value (mark 10%). This met our marks.", "The tetragonal phase's energy over the monoclinic's at 0 K, against the heats of that change in hot HfO2 and ZrO2: 28% too high on 2 values (mark 30%); the change is 98% off. This missed our marks.", "Whether the dopants with which one lab found a high remanent polarisation (Y, La, Sr, Ba, Nd, Sm and Er) favour polar over monoclinic HfO2, at 6.25%, more than those with a low one (Al, Ga, In, Mg, Co and Ni): 42 of 42 pairs go the right way. This met our marks. The order within either group wasn't tested.", "Which way HfO2's phases move with more Y, Sr, Ba, Mg or Ce, against experiment: 5 of 6 go the right way. This met our marks. The wrong one is Mg's.", "Other dopants weren't checked, nor the effects of vacancies or strain.", "VASP's r²SCAN+rVV10 differs by 6% on 23 energies (of 36 meV per formula unit on average).", "In undoped crystals, on 33 energies (of 47 meV per formula unit on average), the differences from the RPA are 6% for r²SCAN+rVV10, 33% for r²SCAN, 13% for PBEsol, 35% for LDA and 50% for HSE06.", "A doped cell's stress-free phases are searched twice, the second time harder. So a lower form may remain.", "Another quasi-random arrangement of the dopants changed 84 energies between phases by 24% on average, and 28 meV per formula unit at most."], "doubts": ["Some of these results are doubtful; see the notes after them."], "energy_over_the_polar_phase_meV_per_formula_unit": {"monoclinic (P2₁/c)": {"r²SCAN+rVV10": -49.8, "r²SCAN": -66.2, "PBEsol": -63.4, "LDA": -52.5, "HSE06": -75.4, "r²SCAN+rVV10 in VASP": -50.6, "methods_agree_on_the_sign": "yes"}, "antipolar orthorhombic (Pbca)": {"r²SCAN+rVV10": -16.0, "r²SCAN": -9.9, "PBEsol": -9.2, "LDA": -12.1, "HSE06": -3.9, "r²SCAN+rVV10 in VASP": -17.5, "methods_agree_on_the_sign": "yes"}, "tetragonal (P4₂/nmc)": {"r²SCAN+rVV10": -1.5, "r²SCAN": 1.8, "PBEsol": 0.8, "LDA": -3.4, "HSE06": 3.3, "r²SCAN+rVV10 in VASP": -2.2, "methods_agree_on_the_sign": "no"}, "non-polar orthorhombic (Pbcn)": {"r²SCAN+rVV10": 40.7, "r²SCAN": 2.0, "PBEsol": 38.4, "HSE06": -21.6, "r²SCAN+rVV10 in VASP": 48.5, "methods_agree_on_the_sign": "no among these, but there is no value in LDA"}}, "lowest_of_these": {"r²SCAN+rVV10": "monoclinic", "r²SCAN": "monoclinic", "PBEsol": "monoclinic", "LDA": "monoclinic", "HSE06": "monoclinic", "r²SCAN+rVV10 in VASP": "monoclinic"}, "r²SCAN+rVV10_over_the_polar_phase_in_two_other_quasi_random_arrangements_searched_once_meV_per_formula_unit": [{"monoclinic": -49.8, "antipolar": -40.9, "tetragonal": -7.4, "Pbcn": 39.1}, {"monoclinic": -50.0, "antipolar": 0.3, "tetragonal": 26.6, "Pbcn": 59.4}], "changes": {"from": "HfO2, stress-free", "the monoclinic (P2₁/c) phase's energy over the polar phase's, in meV per formula unit": {"r²SCAN+rVV10": -5.6, "r²SCAN": -4.5, "PBEsol": -2.6, "LDA": -2.9, "HSE06": -6.1, "methods_agree_on_the_sign": "yes"}, "the antipolar orthorhombic (Pbca) phase's energy over the polar phase's, in meV per formula unit": {"r²SCAN+rVV10": 3.8, "r²SCAN": 6.1, "PBEsol": 7.5, "LDA": 6.5, "HSE06": 9.5, "methods_agree_on_the_sign": "yes"}, "the tetragonal (P4₂/nmc) phase's energy over the polar phase's, in meV per formula unit": {"r²SCAN+rVV10": -82.8, "r²SCAN": -80.9, "PBEsol": -74.5, "LDA": -71.7, "HSE06": -73.9, "methods_agree_on_the_sign": "yes"}, "the non-polar orthorhombic (Pbcn) phase's energy over the polar phase's, in meV per formula unit": {"r²SCAN+rVV10": -25.2, "r²SCAN": -18.4, "PBEsol": -24.2, "HSE06": -17.5, "methods_agree_on_the_sign": "yes among these, but there is no value in LDA"}, "the polar phase's gap, in eV": {"r²SCAN+rVV10": -2.91, "r²SCAN": -2.93, "PBEsol": -3.34, "LDA": -3.44, "HSE06": -2.17, "methods_agree_on_the_sign": "yes"}, "the polar phase's last filled and first empty levels, in eV": {"HSE06": [0.85, -1.33]}}, "phases": {"polar orthorhombic (Pca2₁)": {"search": "PET-MAD relaxed 259 starts, of which 174 kept this phase, and r²SCAN+rVV10 refined 3.", "r²SCAN+rVV10": {"a_b_c_A": [5.204, 4.99, 5.042], "volume_per_cation_site_A3": 32.74, "by_element": {"Cr": {"coordination": 5.8, "bond_A": 2.013, "bader_charge_e": 1.88}, "Hf": {"coordination": 6.5, "bond_A": 2.119, "bader_charge_e": 2.72}, "O": {"coordination": 3.3, "bond_A": 2.105, "bader_charge_e": -1.35}}, "mean_anion_shifts_from_fluorite_A": {"tetragonal_along_a": 0.343, "polar_along_c": 0.247, "antipolar_along_c": 0.283}, "moment_muB": 12.0, "rms_shift_from_the_pure_phase_A": 0.26}, "r²SCAN": {"a_b_c_A": [5.221, 5.003, 5.057]}, "PBEsol": {"a_b_c_A": [5.2, 4.988, 5.039]}, "LDA": {"a_b_c_A": [5.151, 4.947, 4.993]}, "gap_eV": {"r²SCAN+rVV10": 2.07, "r²SCAN": 2.05, "PBEsol": 1.04, "LDA": 0.93, "HSE06": 3.97}, "lowest_sites_found": [{"what": "anion vacancy", "bonded_sites": ["Cr", "Hf", "Hf"], "nearest_dopant_A": 2.1, "nearest_vacancy_A": 2.7}, {"what": "anion vacancy", "bonded_sites": ["Cr", "Hf", "Hf"], "nearest_dopant_A": 2.1, "nearest_vacancy_A": 2.7}]}, "monoclinic (P2₁/c)": {"search": "PET-MAD relaxed 187 starts, of which 184 kept this phase, and r²SCAN+rVV10 refined 7.", "r²SCAN+rVV10": {"a_b_c_A": [5.262, 5.093, 5.123], "angles_deg": [90.0, 90.0, 99.1], "volume_per_cation_site_A3": 33.89, "by_element": {"Cr": {"coordination": 5.5, "bond_A": 1.997, "bader_charge_e": 1.87}, "Hf": {"coordination": 6.5, "bond_A": 2.115, "bader_charge_e": 2.71}, "O": {"coordination": 3.3, "bond_A": 2.102, "bader_charge_e": -1.35}}, "moment_muB": 12.0}, "r²SCAN": {"a_b_c_A": [5.285, 5.111, 5.127], "angles_deg": [90.0, 90.0, 99.2]}, "PBEsol": {"a_b_c_A": [5.262, 5.092, 5.121], "angles_deg": [90.0, 90.0, 99.4]}, "LDA": {"a_b_c_A": [5.21, 5.043, 5.082], "angles_deg": [90.0, 90.0, 99.4]}, "gap_eV": {"r²SCAN+rVV10": 1.62, "r²SCAN": 1.66, "PBEsol": 0.55, "LDA": 0.34, "HSE06": 3.49}, "last_filled_and_first_empty_levels'_shifts_from_the_polar_phase_eV": {"HSE06": [-0.13, -0.62]}, "lowest_sites_found": [{"what": "anion vacancy", "bonded_sites": ["Cr", "Hf", "Hf"], "nearest_dopant_A": 2.1, "nearest_vacancy_A": 2.8}, {"what": "anion vacancy", "bonded_sites": ["Cr", "Hf", "Hf"], "nearest_dopant_A": 2.0, "nearest_vacancy_A": 2.8}]}, "antipolar orthorhombic (Pbca)": {"search": "PET-MAD relaxed 171 starts, of which 170 kept this phase, and r²SCAN+rVV10 refined 18.", "r²SCAN+rVV10": {"a_b_c_A": [5.174, 4.988, 5.013], "volume_per_cation_site_A3": 32.35, "by_element": {"Cr": {"coordination": 5.7, "bond_A": 2.027, "bader_charge_e": 1.87}, "Hf": {"coordination": 6.6, "bond_A": 2.122, "bader_charge_e": 2.72}, "O": {"coordination": 3.4, "bond_A": 2.111, "bader_charge_e": -1.35}}, "moment_muB": 12.0}, "r²SCAN": {"a_b_c_A": [5.184, 5.004, 5.03]}, "PBEsol": {"a_b_c_A": [5.168, 4.987, 5.012]}, "LDA": {"a_b_c_A": [5.124, 4.942, 4.966]}, "gap_eV": {"r²SCAN+rVV10": 2.43, "r²SCAN": 2.44, "PBEsol": 1.39, "LDA": 1.23, "HSE06": 4.28}, "last_filled_and_first_empty_levels'_shifts_from_the_polar_phase_eV": {"HSE06": [-0.1, 0.2]}, "lowest_sites_found": [{"what": "anion vacancy", "bonded_sites": ["Cr", "Cr", "Hf", "Hf"], "nearest_dopant_A": 2.2, "nearest_vacancy_A": 5.7}, {"what": "anion vacancy", "bonded_sites": ["Cr", "Hf", "Hf", "Hf"], "nearest_dopant_A": 2.2, "nearest_vacancy_A": 5.7}]}, "tetragonal (P4₂/nmc)": {"search": "PET-MAD relaxed 211 starts, of which 208 kept this phase, and r²SCAN+rVV10 refined 18.", "r²SCAN+rVV10": {"a_b_c_A": [5.109, 5.026, 5.063], "volume_per_cation_site_A3": 32.5, "by_element": {"Cr": {"coordination": 5.1, "bond_A": 1.981, "bader_charge_e": 1.86}, "Hf": {"coordination": 6.5, "bond_A": 2.124, "bader_charge_e": 2.73}, "O": {"coordination": 3.3, "bond_A": 2.109, "bader_charge_e": -1.35}}, "moment_muB": 12.0, "rms_shift_from_the_pure_phase_A": 0.4, "share_of_Hf_and_Zr_with_eight_bonds_of_those_that_vacancies_allow": 0.38}, "r²SCAN": {"a_b_c_A": [5.127, 5.038, 5.077]}, "PBEsol": {"a_b_c_A": [5.107, 5.021, 5.062]}, "LDA": {"a_b_c_A": [5.057, 4.976, 5.016]}, "gap_eV": {"r²SCAN+rVV10": 1.35, "r²SCAN": 1.43, "PBEsol": 0.44, "LDA": 0.19, "HSE06": 3.2}, "last_filled_and_first_empty_levels'_shifts_from_the_polar_phase_eV": {"HSE06": [0.31, -0.46]}, "lowest_sites_found": [{"what": "anion vacancy", "bonded_sites": ["Cr", "Cr", "Hf", "Hf"], "nearest_dopant_A": 2.1, "nearest_vacancy_A": 3.2}, {"what": "anion vacancy", "bonded_sites": ["Cr", "Hf", "Hf", "Hf"], "nearest_dopant_A": 2.1, "nearest_vacancy_A": 3.2}]}, "non-polar orthorhombic (Pbcn)": {"search": "PET-MAD relaxed 171 starts, of which 171 kept this phase, and r²SCAN+rVV10 refined 15.", "r²SCAN+rVV10": {"a_b_c_A": [5.625, 4.894, 5.176], "volume_per_cation_site_A3": 35.63, "by_element": {"Cr": {"coordination": 5.2, "bond_A": 1.962, "bader_charge_e": 1.87}, "Hf": {"coordination": 5.7, "bond_A": 2.076, "bader_charge_e": 2.73}, "O": {"coordination": 2.9, "bond_A": 2.061, "bader_charge_e": -1.35}}, "moment_muB": 12.0}, "r²SCAN": {"a_b_c_A": [5.664, 4.892, 5.198]}, "PBEsol": {"a_b_c_A": [5.63, 4.894, 5.172]}, "gap_eV": {"r²SCAN+rVV10": 1.8, "r²SCAN": 1.88, "PBEsol": 0.86, "HSE06": 3.64}, "last_filled_and_first_empty_levels'_shifts_from_the_polar_phase_eV": {"HSE06": [-0.22, -0.55]}, "lowest_sites_found": [{"what": "anion vacancy", "bonded_sites": ["Cr", "Hf", "Hf"], "nearest_dopant_A": 2.0, "nearest_vacancy_A": 2.8}, {"what": "anion vacancy", "bonded_sites": ["Cr", "Cr", "Hf"], "nearest_dopant_A": 2.0, "nearest_vacancy_A": 2.8}]}}, "r²SCAN+rVV10_structure_of_the_polar_phase": {"cell_A": [[10.408, 0.0, 0.0], [0.0, 9.981, 0.0], [0.0, 0.0, 10.085]], "fractional_positions": {"Cr": "0.9983 0.0190 0.0067; 0.2053 0.5048 0.2584; 0.5367 0.4999 0.5214; 0.4882 0.7210 0.7361", "Hf": "0.0202 0.0089 0.4955; 0.9810 0.2400 0.2457; 0.9857 0.2325 0.7539; 0.0214 0.5111 0.9981; 0.0093 0.5033 0.4996; 0.9875 0.7521 0.2455; 0.9861 0.7450 0.7450; 0.2325 0.0160 0.2330; 0.2414 0.0129 0.7514; 0.2698 0.2624 0.0138; 0.2671 0.2465 0.4991; 0.2361 0.5105 0.7357; 0.2763 0.7289 0.9840; 0.2587 0.7242 0.4701; 0.5050 0.0190 0.0192; 0.5137 0.0035 0.4983; 0.4829 0.2640 0.2659; 0.4824 0.2400 0.7551; 0.5258 0.5141 0.9935; 0.4953 0.7332 0.2566; 0.7302 0.0108 0.2508; 0.7231 0.0000 0.7571; 0.7644 0.2399 0.9995; 0.7659 0.2354 0.5046; 0.7365 0.5076 0.2546; 0.7388 0.5081 0.7516; 0.7725 0.7459 0.9985; 0.7619 0.7395 0.5015", "O": "0.1258 0.1508 0.1150; 0.1169 0.1428 0.3674; 0.1334 0.1462 0.6203; 0.1110 0.1019 0.8682; 0.0623 0.4091 0.1764; 0.1812 0.4114 0.4315; 0.0653 0.4069 0.6793; 0.1846 0.4126 0.9182; 0.1492 0.6418 0.1171; 0.1022 0.6339 0.3657; 0.1328 0.6432 0.6136; 0.1230 0.6508 0.8658; 0.0733 0.9100 0.1522; 0.1755 0.8965 0.3952; 0.0947 0.8973 0.6651; 0.3845 0.1339 0.1391; 0.3633 0.1077 0.3795; 0.3814 0.0948 0.6310; 0.3608 0.1087 0.8889; 0.3143 0.3650 0.1820; 0.4348 0.3507 0.4421; 0.3166 0.3355 0.6823; 0.4394 0.3414 0.9339; 0.4137 0.6484 0.0935; 0.3412 0.6203 0.3283; 0.3816 0.6190 0.6029; 0.3817 0.5931 0.8566; 0.3265 0.8967 0.0871; 0.4205 0.8412 0.4233; 0.3327 0.8404 0.8120; 0.6284 0.1464 0.1265; 0.6158 0.1455 0.3786; 0.6306 0.1355 0.6295; 0.6115 0.1445 0.8798; 0.5666 0.4197 0.1785; 0.6824 0.4065 0.4374; 0.5676 0.4070 0.6893; 0.6923 0.4147 0.9312; 0.6496 0.6470 0.1292; 0.6099 0.6354 0.3809; 0.6324 0.6356 0.6271; 0.6236 0.6556 0.8736; 0.5586 0.9132 0.1883; 0.6776 0.9041 0.4254; 0.5604 0.8916 0.6723; 0.6624 0.9078 0.9378; 0.8765 0.1008 0.1268; 0.8662 0.1011 0.3764; 0.8863 0.0971 0.6268; 0.8588 0.1052 0.8763; 0.8127 0.3373 0.1808; 0.9298 0.3359 0.4268; 0.8186 0.3346 0.6827; 0.9402 0.3343 0.9341; 0.8940 0.6113 0.1254; 0.8610 0.6074 0.3775; 0.8827 0.6046 0.6264; 0.8746 0.6077 0.8753; 0.8174 0.8445 0.1800; 0.9313 0.8400 0.4304; 0.8173 0.8393 0.6806; 0.9372 0.8530 0.9223"}}, "notes_on_the_results": {"doubts": ["The cell that is listed as tetragonal is so only on average. It has distorted with the cell's own period, and only 38% of the Hf and Zr that could have eight bonds keep them. An undistorted tetragonal phase would lie higher.", "In LDA, the Pbcn phase relaxed to a structure nearer to the polar phase. It ended 0.16 Å rms from the pure polar phase, with 0 atoms over 0.7 Å from its sites, and 8% of the way to the antipolar phase."]}, "run_times": ["one phase's search with PET-MAD, and its r²SCAN+rVV10 relaxations in our DFT code, 20 runs (94 atoms): 1,745 to 9,104 s each on 8 vCPUs (AMD EPYC, Intel Xeon).", "tighter r²SCAN+rVV10 relaxations of the phases in our DFT code, 15 runs (94 atoms): 206 to 518 s each on 8 vCPUs (AMD EPYC, Intel Xeon).", "r²SCAN+rVV10 single points in our DFT code, with a search for lower electronic states and Bader charges (94 atoms): 3,041 s on 8 vCPUs (AMD EPYC 9755).", "the phases, bands and saddle relaxed again in r²SCAN, in our DFT code, with steps from PET-MAD (94 atoms): 11,230 s on 8 vCPUs (AMD EPYC 9755).", "tighter r²SCAN relaxations of the phases in our DFT code (94 atoms): 800 s on 8 vCPUs (AMD EPYC 9755).", "r²SCAN single points in our DFT code, with a search for lower electronic states (94 atoms): 2,611 s on 8 vCPUs (AMD EPYC 9755).", "the phases, bands and saddle relaxed again in PBEsol, in our DFT code, with steps from PET-MAD (94 atoms): 6,001 s on 8 vCPUs (AMD EPYC 9755).", "tighter PBEsol relaxations of the phases in our DFT code (94 atoms): 551 s on 8 vCPUs (AMD EPYC 9755).", "PBEsol single points in our DFT code, with a search for lower electronic states (94 atoms): 1,431 s on 8 vCPUs (AMD EPYC 9755).", "the phases, bands and saddle relaxed again in LDA, in our DFT code, with steps from PET-MAD (94 atoms): 8,529 s on 8 vCPUs (AMD EPYC 9755).", "tighter LDA relaxations of the phases in our DFT code (94 atoms): 353 s on 8 vCPUs (AMD EPYC 9755).", "LDA single points in our DFT code, with a search for lower electronic states (94 atoms): 1,692 s on 8 vCPUs (AMD EPYC 9755).", "HSE06 single points in our DFT code, with a search for lower electronic states, 2 runs (94 atoms): 215 to 222 s each on one H100.", "r²SCAN+rVV10 single points in our DFT code, with a search for lower electronic states, 3 runs (94 atoms): 906 to 1,909 s each on 8 vCPUs (AMD EPYC 9755, Intel Xeon)."]}